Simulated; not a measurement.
{"formula": "V3As2", "space_group": "P4/m", "property": "magnetocrystalline anisotropy and orbital moments", "method": {"name": "r²SCAN with spin–orbit coupling, in the projected form, by second variation, summed by tetrahedra, without the spins' canting", "program": "dft", "known_error": "On 20 ferromagnetic metals in our tests, given their measured structures and orders, it had the measured easy direction for 16 and the anisotropy constant within a factor of two for 10, but another order can reverse its sign. r²SCAN has no unique form for spins that can tilt. On 60 random magnets with small cells, in the DFT code but with smearing, older PAW data and coarser k-meshes, the spin–orbit part in its multicollinear form, which we trust less, differed from the projected form's by a median of 21%, and had the other sign for 6."}, "notes": ["In the calculated order, spins are opposed in all of the V2–V4 pairs at 2.71 Å and in all of the V1–V5 pairs at 2.78 Å. An element's sites are numbered as they come in the structure. The real crystal's pattern can be another.", "The anisotropy is for 0 K, and includes the dipolar energy. We haven't tested the orbital moments against measurements.", "The remaining notes are on the crystal's structure and ground state.", "r²SCAN can give a metal moments that are too large, or that the real one lacks, and can choose the wrong order.", "r²SCAN's large moments on V made several metals' volumes over 5% too large in our tests."], "values": {"anisotropy_constant_MJ_per_m3": -0.02, "anisotropy_energy_meV_per_magnetic_atom": -0.0032, "easy_plane_at_right_angles_to": "c", "direction_is_clear_of_the_k_point_error": true, "spin_magnetisation_T": 0.15, "orbital_moments_μB": {"spins along c": {"V1": -0.01, "V2": -0.01, "V3": -0.017, "V4": -0.01, "V5": -0.012}, "spins along a": {"V1": -0.016, "V2": -0.013, "V3": -0.022, "V4": -0.014, "V5": -0.011}}}, "structure": {"cell": {"a": 9.531, "c": 3.319}, "sites": [["V", "1a", 0, 0, 0], ["V", "1d", 0.5, 0.5, 0.5], ["V", "2e", 0, 0.5, 0], ["V", "4j", 0.3146, 0.3736, 0], ["V", "4k", 0.1022, 0.7893, 0.5], ["As", "4j", 0.0875, 0.2546, 0], ["As", "4k", 0.217, 0.548, 0.5]], "relaxed_in": "r²SCAN", "starting_structure": "a measured one from the Crystallography Open Database"}, "ground_state": {"method": "r²SCAN", "program": "dft", "energy_above_hull_meV_per_atom": 1, "magnetic_order": "ferrimagnetic"}, "notes_on_the_results": {"notes": ["Spin–orbit coupling is added to the collinear state by second variation. In r²SCAN the spin moments within atomic spheres are V1 1.25, V2 −1.23, V3 1.81, V4 1.28, V5 −1.35, As2 −0.06 μB.", "The spins lie in the plane at right angles to c. Along c they cost 0.0032 meV per magnetic atom more, so K = −0.0203 MJ/m³, to within about 0.0100 from the k-points and how they are summed.", "In meV per magnetic atom, the energy along a less that along c is made of −0.0055 from spin–orbit coupling in second variation with smearing, −0.0031 from removing the smearing and +0.0054 from the dipolar fields between the atoms (without a sample's shape). Half the change in each element's spin–orbit energy is V −0.0131, As +0.0075. That splits what two elements cause together equally between them, and would add up to the first part if second order were exact. The shares leave out what removing the smearing adds, so they are at best a rough guide to which element causes the anisotropy.", "Orbital moments are means over a site's atoms, projected on orthogonalised (Löwdin) atomic orbitals, in second variation, and positive where parallel to the atom's spin.", "The anisotropy field 2|K|/M would be 0.331 T, but no field, magnetic hardness or energy product is given as a value where μ₀M is under 0.2 T.", "The dipolar part is summed over the spin density of the run without spin–orbit coupling. It leaves out each atom's field on itself, taking an atom to be all the points that lie nearest to it. With touching spheres as the atoms, it would be +0.0058 meV per magnetic atom, in place of +0.0054.", "In its projected form, r²SCAN sees the spin density only along the direction that is being tested, so a tilt of the spins away from that direction has no exchange field. Symmetry lets the spins cant when they lie along some of these directions. The projected form leaves out the energy of that canting, which can exceed the whole anisotropy, and reverse its sign.", "The finest k-mesh has 1,296 points. The directions' energies are summed on it by tetrahedra, which have no smearing but converge more slowly with the k-mesh. The density, the spin and orbital moments and the elements' shares have a Gaussian smearing of 0.1 eV. The PAW data and the cutoff, of 429 eV, are the defaults of the DFT code."]}, "run_times": {"this_property": ["r²SCAN single point (20 atoms, 162 k-points, spin-polarised): 32 s on 8 vCPUs (Intel Xeon).", "NumPy and SciPy, dipolar sum over the spin density: 11 s on 8 vCPUs (Intel Xeon).", "r²SCAN single point with force-theorem magnetic anisotropy, continued from the converged state (20 atoms, 162 k-points, 1,296-point k-mesh for the non-self-consistent bands, spin-polarised): 6.3 min on 8 vCPUs (Intel Xeon).", "Together these used 57 vCPU-minutes."]}}